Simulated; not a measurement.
{"material": "amorphous Hf₅₇Al₄₃ oxynitride with 11% N", "family": "amorphous high-κ oxides", "design": {"base": "Hf", "second": "Al", "second_percent": 43, "third": null, "third_percent": 0, "fourth": null, "fourth_percent": 0, "nitrogen": 11}, "nominal_atomic_percent": {"Al": 15.97, "Hf": 21.17, "N": 6.91, "O": 55.94}, "method": "One cell of this glass, which learned potentials quenched from the melt and DFT then relaxed. One cell's values scatter about the glass's. Springs kept the hot anions from pairing. So fast a quench leaves more disorder than a real glass has, and the composition may really crystallise or unmix. VASP then calculated the cells in r²SCAN+rVV10 at one k-point, without spin. A cell counts as relaxed if no force is over 0.15 eV/Å. A learned potential proposes how the ions follow a strain or a field, and directions in which it slides are pinned. That can leave one cell's modulus a fifth too high. The moduli are Voigt's averages, an upper bound. Neighbours are counted within 1.32 times the cation's usual distance to its three nearest anions, and their means are over the cations. The mean bond length averages each kind of bond's median. The formation energy is from the elements' crystals and molecules, whose runs had their own cutoff and k-meshes, with no correction. The electrons' responses are plain r²SCAN's. The spectrum is of independent electrons on a finer mesh, with the empty bands raised by HSE06's shift. Tauc's line is fitted where α is 30,000 to 200,000 per cm, and no gap is given where it ends well below the cells' lowest transitions. The index is at 633 nm, from ε∞ in a finite field, with that spectrum's dispersion.", "check_against_measurements": {"summary": "Against measurements on dense films and bulk glasses of oxides and oxynitrides, this method's mean error, and its root-mean-square error in a change, were: density 1% low and 5% (45 cases); Young's modulus 18% low and 21% (29 cases); index 1% high and 3% (34 cases); dielectric constant κ 3% low and 37% (76 cases); Tauc gap 13% low and 23% (31 cases, and 1 with no value). Over amorphous materials of all sorts, they were 1% high and 2% for 50 bond lengths, and 1% high and 13% for 53 coordination numbers. No formation energy or thermal conductivity was compared.", "properties": {"density": {"bar": "met", "least_change_taken_as_resolved": "12%"}, "Young's modulus": {"bar": "missed, with an error in a change of 21% (23% among films), against a bar of 11% and 64% for predicting no change", "least_change_taken_as_resolved": "26%"}, "refractive index": {"bar": "missed, with an error in a change of 4.1% among films, against a bar of 3.5% and 19% for predicting no change", "least_change_taken_as_resolved": "7%"}, "dielectric constant κ": {"bar": "missed, with an error in a change of 37% (45% among films), against a bar of 15% and 90% for predicting no change", "least_change_taken_as_resolved": "57%"}, "Tauc gap": {"bar": "missed, with an error in a change of 23%, against a bar of 9% and 39% for predicting no change", "least_change_taken_as_resolved": "26%"}, "mean bond length": {"bar": "missed, with an error in a change of 2.7% among films, against a bar of 2% and 22% for predicting no change", "least_change_taken_as_resolved": "4%"}, "mean coordination number": {"bar": "missed, with an error in a change of 13% (15% among films), against a bar of 10% and 69% for predicting no change", "least_change_taken_as_resolved": "17%"}}}, "atoms_in_the_cell": {"Al": 15, "Hf": 21, "N": 7, "O": 54}, "density_g_per_cm3": 6.997, "youngs_modulus_gpa": 147.544, "mean_coordination": 5.333, "mean_bond_length_angstrom": 1.992, "formation_energy_ev_per_atom": -3.261, "bulk_modulus_gpa": 118.663, "shear_modulus_gpa": 57.065, "failures": [], "structure_from_the_learned_potential": {"cubic_cell_side_angstrom": 10.689, "positions_angstrom": {"Al": [[8.511, 1.51, 3.243], [0.775, 2.409, 4.02], [2.486, 0.879, 5.187], [9.291, 3.258, 8.229], [0.512, 3.101, 1.483], [4.555, 5.669, 1.146], [1.893, 0.488, 0.27], [5.824, 5.412, 4.071], [1.255, 3.931, 6.669], [5.012, 8.17, 9.569], [8.938, 4.742, 10.583], [1.196, 1.408, 8.129], [10.625, 7.152, 4.365], [4.774, 0.409, 10.313], [5.529, 8.374, 1.484]], "Hf": [[0.195, 10.273, 2.497], [9.167, 1.051, 10.416], [2.414, 5.389, 3.899], [4.222, 8.519, 4.655], [3.159, 9.895, 7.511], [10.014, 8.063, 10.5], [2.225, 7.983, 2.227], [7.656, 9.449, 7.738], [7.723, 8.874, 4.08], [4.531, 4.068, 6.67], [3.883, 2.837, 2.418], [6.267, 1.655, 8.009], [8.11, 3.956, 5.552], [1.393, 5.636, 0.183], [10.025, 6.592, 7.596], [2.762, 6.613, 7.801], [7.839, 6.287, 2.209], [6.645, 2.85, 0.902], [3.45, 3.429, 9.82], [5.542, 0.993, 4.751], [6.484, 6.655, 6.624]], "N": [[5.806, 7.216, 4.828], [6.171, 4.698, 5.801], [2.792, 5.96, 1.662], [1.791, 9.811, 1.375], [2.66, 7.292, 4.117], [4.731, 3.874, 0.742], [3.936, 10.397, 5.638]], "O": [[0.459, 5.463, 4.135], [5.78, 6.06, 2.385], [7.734, 2.922, 7.4], [3.123, 8.108, 6.524], [5.084, 2.158, 6.349], [7.586, 4.597, 1.041], [10.084, 3.596, 6.56], [6.223, 8.17, 8.266], [0.723, 7.088, 9.326], [1.781, 3.24, 2.797], [8.968, 7.262, 3.619], [8.36, 5.807, 6.637], [1.864, 0.218, 9.238], [7.921, 0.302, 9.025], [8.156, 1.501, 1.493], [9.999, 2.521, 3.102], [9.177, 8.281, 8.593], [1.657, 2.634, 5.472], [4.313, 4.349, 3.71], [6.025, 1.613, 10.159], [2.087, 2.958, 8.06], [5.189, 7.06, 0.213], [0.503, 8.572, 3.396], [5.741, 2.038, 2.552], [1.788, 3.544, 0.251], [0.369, 1.415, 0.839], [7.15, 8.261, 2.132], [2.813, 4.903, 5.988], [1.643, 0.383, 6.754], [3.389, 8.278, 8.974], [7.552, 2.137, 4.577], [4.984, 3.343, 8.504], [8.912, 10.473, 3.551], [1.043, 5.515, 7.46], [3.698, 1.574, 3.981], [6.734, 0.208, 6.641], [2.98, 5.367, 9.52], [10.269, 1.786, 8.719], [7.634, 4.92, 3.756], [8.742, 6.634, 0.326], [5.328, 9.518, 0.093], [8.451, 2.963, 10.06], [0.546, 7.223, 1.164], [10.604, 7.565, 6.042], [1.139, 0.673, 3.942], [10.371, 4.559, 0.944], [7.854, 8.436, 6.059], [4.704, 6.016, 7.573], [9.513, 4.911, 8.929], [9.657, 9.885, 0.593], [6.043, 9.927, 3.984], [3.468, 1.382, 0.41], [4.185, 8.661, 2.532], [4.616, 0.223, 8.556]]}}, "structure_relaxed_by_dft": {"cubic_cell_side_angstrom": 10.668, "positions_angstrom": {"Al": [[8.488, 1.499, 3.237], [0.774, 2.413, 4.019], [2.486, 0.876, 5.178], [9.263, 3.246, 8.22], [0.501, 3.101, 1.48], [4.551, 5.655, 1.15], [1.874, 0.495, 0.272], [5.826, 5.398, 4.062], [1.255, 3.921, 6.669], [5.001, 8.156, 9.545], [8.911, 4.746, 10.562], [1.18, 1.397, 8.108], [10.606, 7.147, 4.362], [4.765, 0.407, 10.291], [5.521, 8.344, 1.477]], "Hf": [[0.175, 10.262, 2.512], [9.139, 1.043, 10.399], [2.409, 5.371, 3.911], [4.223, 8.511, 4.643], [3.143, 9.875, 7.498], [10.006, 8.061, 10.473], [2.216, 7.964, 2.214], [7.646, 9.433, 7.715], [7.683, 8.839, 4.073], [4.529, 4.065, 6.653], [3.869, 2.822, 2.413], [6.258, 1.649, 7.987], [8.108, 3.946, 5.535], [1.384, 5.618, 0.164], [10.003, 6.582, 7.59], [2.759, 6.59, 7.783], [7.836, 6.272, 2.199], [6.629, 2.849, 0.898], [3.448, 3.404, 9.8], [5.544, 0.999, 4.734], [6.479, 6.648, 6.616]], "N": [[5.827, 7.21, 4.802], [6.176, 4.688, 5.787], [2.783, 5.941, 1.655], [1.781, 9.807, 1.391], [2.626, 7.283, 4.12], [4.723, 3.862, 0.747], [3.931, 10.383, 5.638]], "O": [[0.445, 5.452, 4.12], [5.775, 6.056, 2.382], [7.715, 2.922, 7.382], [3.159, 8.084, 6.502], [5.08, 2.161, 6.327], [7.558, 4.595, 1.032], [10.07, 3.579, 6.552], [6.213, 8.155, 8.252], [0.739, 7.084, 9.291], [1.774, 3.239, 2.787], [8.95, 7.248, 3.624], [8.349, 5.791, 6.628], [1.857, 0.215, 9.219], [7.892, 0.316, 8.988], [8.137, 1.495, 1.492], [9.975, 2.511, 3.096], [9.158, 8.269, 8.58], [1.681, 2.656, 5.455], [4.308, 4.343, 3.712], [6.016, 1.607, 10.137], [2.083, 2.941, 8.048], [5.181, 7.037, 0.204], [0.488, 8.554, 3.374], [5.733, 2.031, 2.553], [1.771, 3.536, 0.242], [0.358, 1.418, 0.833], [7.141, 8.241, 2.122], [2.805, 4.925, 5.995], [1.628, 0.388, 6.731], [3.375, 8.26, 8.956], [7.534, 2.121, 4.573], [4.982, 3.335, 8.486], [8.882, 10.441, 3.544], [1.037, 5.497, 7.456], [3.688, 1.56, 3.969], [6.714, 0.204, 6.604], [2.979, 5.34, 9.492], [10.24, 1.78, 8.706], [7.628, 4.896, 3.743], [8.728, 6.624, 0.311], [5.316, 9.495, 0.095], [8.425, 2.963, 10.041], [0.552, 7.208, 1.146], [10.603, 7.559, 6.04], [1.132, 0.678, 3.952], [10.334, 4.559, 0.953], [7.843, 8.403, 6.051], [4.707, 5.989, 7.564], [9.495, 4.9, 8.909], [9.633, 9.872, 0.593], [6.005, 9.896, 3.976], [3.456, 1.387, 0.402], [4.18, 8.623, 2.527], [4.606, 0.216, 8.535]]}}, "run_times": ["melt and quench on the learned potential PET-MAD-S 1.6 (with VASP's single points, to correct its pressure), 6 runs (97 to 102 atoms): 6,469 to 7,012 s each on 4 vCPUs (AMD EPYC).", "r²SCAN+rVV10 relaxation in VASP, 6 runs (97 to 102 atoms): 295 to 890 s each on 16 vCPUs (AMD EPYC, Intel Xeon).", "r²SCAN response to a field in VASP, 4 runs (97 to 102 atoms): 1,087 to 1,523 s each on 16 vCPUs (AMD EPYC).", "r²SCAN+rVV10 force constants in VASP, 4 runs (97 to 102 atoms): 485 to 710 s each on 16 vCPUs (AMD EPYC, Intel Xeon).", "r²SCAN+rVV10 elastic constants in VASP, 6 runs (97 to 102 atoms): 657 to 1,324 s each on 16 vCPUs (AMD EPYC, Intel Xeon).", "HSE06 levels in VASP, 4 runs (97 to 102 atoms): 147 to 288 s each on 16 vCPUs (AMD EPYC, Intel Xeon).", "r²SCAN optical spectrum in VASP, 4 runs (97 to 102 atoms): 549 to 715 s each on 16 vCPUs (AMD EPYC, Intel Xeon)."]}